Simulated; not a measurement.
{"step": "H2O* + I* → HI* + OH*", "face": "TaSi₂(10-12)", "about": "Part of a network of reactions for the thermal atomic layer deposition of TaSi2 on itself. The slab was cut from the crystal at rev-vdW-DF2's lattice (a = 4.800, c = 6.586 Å), and is 7.6 Å thick, with its lowest 52% of atoms held and Si outermost. In rev-vdW-DF2 it had the lowest surface energy of 24 endings of 6 low-index faces that aren't polar, each in its smallest cell, at chemical potentials midway between those of the film's equilibria with its two neighbouring solids. In rev-vdW-DF2's tests of this slab with Cl, CO and an adatom, a finer k-mesh than the energies' moved an energy of adsorption by up to 0.009 eV (0.6%), a wider cell (where the site was the same) by 0.01 eV (0.7%), and more held layers by 0.06 eV (3.8%), where the percentages are of those energies' mean size.", "method": "Plane-wave PAW DFT in our DFT code. rev-vdW-DF2 made the structures and vibrations, from starts that learned potentials proposed, and r²SCAN+rVV10, optB88-vdW and RPBE are single points on those structures. optB88-vdW is close kin to rev-vdW-DF2, so their agreement shows little, and RPBE has no dispersion, so it binds large fragments too weakly. A star marks what is adsorbed. Each fragment is alone in its cell on a clean face, where a film that grows is crowded and rough. Energies are electronic, with no zero-point energy unless they say so. The slab is Ta27Si60, with its lowest 45 atoms held, in a cell of 1.53 nm² by 25 Å, with a dipole correction. Its k-mesh is 2×2 shifted for structures and 3×3 shifted for energies, which are extrapolated from a Gaussian smearing of 0.2 eV. Each energy had a search for lower electronic states. rev-vdW-DF2's also tested for a magnet, and the other methods have spin only where it found one. Wavenumbers are with the slab held still, so by the reduced mass the stretch of a bond to one of its atoms is too low, by up to about half where that atom is much the lighter. Reactants and products are each at their lowest found, and apart, from runs that aren't among those timed here. Atoms count as bonded within 1.22 times the sum of their covalent radii plus 0.1 Å, and hollows of different stacking aren't told apart.", "search": "The learned potential PET-MAD began 18 scans and 40 guesses with the bonds half made, and refined the lowest, which it also tried at 24 other places. Another learned potential climbed from 32 copies of the lowest tops. DFT tried 3 of the lowest paths, and a lower one may exist. Moves between sites and conformers are taken to be faster than the step. One calculator jumped between all these structures, which is the likely cause of any warning on its trajectory's energy.", "known_errors": ["Against 15 barriers of small molecules on Ru, Rh, Ir and NiAl, derived from measurements (three are those of functionals that match molecular beams, one of them RPBE), the mean absolute error was 0.41 eV (46% of the mean size) in rev-vdW-DF2, 0.50 (55%) in r²SCAN+rVV10, 0.35 (39%) in optB88-vdW and 0.16 (18%) in RPBE. On average rev-vdW-DF2 put the 7 from the gas 0.56 eV (77%) too low, the 5 splittings on the surface 0.29 eV (31%) too low and the 3 recombinations 0.28 eV (22%) too high. In rev-vdW-DF2, 29 differences between them of over 0.2 eV (0.87 on average) were 58% off, and 86% had the right sign. So rev-vdW-DF2 missed our pass mark (0.2 eV and 25%, with differences under 50% off and 85% right in sign). RPBE met it. Trends between faces are barely tested. No measured case had a halogen, a precursor or a large ligand, or was on Mo or a silicide.", "A random 162 steps were searched again on PET-MAD alone, about three times as hard and from another seed. In rev-vdW-DF2 its top was over 0.1 eV lower (about 14% of a typical barrier) in 24, and that much higher in 11. Only 10 of the lower ones were converged saddles that lead to the products, and those were at most 0.5 eV lower.", "As a test of the program alone, VASP made r²SCAN+rVV10 single points on the same structures for 1099 steps of smaller fragments without spin. Its barriers differed from our DFT code's by a mean 0.004 eV (0.6% of their mean size), and by at most 0.03."], "outcome": "The top is a saddle that was converged on DFT's forces, with a negative curvature along its mode. DFT relaxations from its two sides gave the structures before and after it. Those could stop at 0.05 eV/Å, so either may be a shelf and no true minimum.", "top_above_the_reactants_eV": {"rev-vdW-DF2": 0.84, "r²SCAN+rVV10": 0.87, "optB88-vdW": 0.85, "RPBE": 0.85, "range": "0.03 eV, 4% of their mean size (0.03 eV without RPBE)"}, "reaction_energy_eV": {"rev-vdW-DF2": 0.64, "r²SCAN+rVV10": 0.65, "optB88-vdW": 0.57, "RPBE": 0.43, "range": "0.22 eV, 38% of their mean size (0.08 eV without RPBE)", "signs": "agree"}, "rates": {"about": "By transition-state theory, at kT/h over the highest in free energy of the top and the two sides, with no tunnelling, diffusion or count of equivalent paths. Where two fragments meet, a constant is per site, and is to be multiplied by both coverages. The adsorbate's atoms vibrate harmonically on a rigid slab, with imaginary modes and those under 50 cm⁻¹ raised to that, which understates the entropy of what is loosely bound.", "°C": [200, 300, 400], "forward": {"rev-vdW-DF2_zero_point_change_to_the_top_eV": -0.15, "rev-vdW-DF2_prefactor_over_the_top_at_300_°C_per_s": "1.0e+12", "log10_rate_constant_per_s": {"rev-vdW-DF2": [4.7, 6.0, 6.8], "r²SCAN+rVV10": [4.4, 5.7, 6.6], "optB88-vdW": [4.6, 5.9, 6.8], "RPBE": [4.6, 5.9, 6.8], "range": [0.3, 0.3, 0.2], "range_without_RPBE": [0.3, 0.3, 0.2]}}, "backward": {"rev-vdW-DF2_zero_point_change_to_the_top_eV": 0.0, "rev-vdW-DF2_prefactor_over_the_top_at_300_°C_per_s": "2.2e+12", "log10_rate_constant_per_s": {"rev-vdW-DF2": [10.2, 10.6, 10.8], "r²SCAN+rVV10": [10.1, 10.5, 10.7], "optB88-vdW": [9.4, 9.9, 10.2], "RPBE": [7.9, 8.6, 9.2], "range": [2.3, 2.0, 1.6], "range_without_RPBE": [0.8, 0.7, 0.6]}}}, "in_rev-vdW-DF2": {"apart": {"H2O*": "O to 1 Ta", "I*": "I to 1 Si and 2 Ta", "HI*": "no bond to the slab", "OH*": "O to 1 Si and 1 Ta"}, "along_the_path": {"before": {"eV_against_the_top_on_the_structures_mesh": -0.58, "parting_O1–H2_Å": 1.0, "forming_H2–I4_Å": 2.46, "bonded": "O to 1 Ta; I to 1 Si and 1 Ta"}, "top": {"eV_against_the_top_on_the_structures_mesh": 0.0, "parting_O1–H2_Å": 1.37, "forming_H2–I4_Å": 1.8, "bonded": "O to 1 Si and 1 Ta; I to 1 Ta"}, "after": {"eV_against_the_top_on_the_structures_mesh": -0.14, "parting_O1–H2_Å": 3.3, "forming_H2–I4_Å": 1.68, "bonded": "O to 1 Si and 1 Ta; I to 1 Ta"}}, "at_the_top": {"bonds_to_the_slab_Å": {"O1–Si(s)": [1.89], "O1–Ta(s)": [2.36], "I4–Ta(s)": [3.21]}, "own_bonds_Å": {"O1–H3": 0.98, "H2–I4": 1.8}, "bader_charge_e": -0.66, "bader_charges_e": {"O1": -1.29, "H2": 0.28, "H3": 0.59, "I4": -0.24}, "work_function_eV": {"clean": 4.94, "with_it": 4.51}, "d_band_centre_of_the_bonded_atoms_when_clean_eV": 0.62, "largest_move_of_a_slab_atom_Å": 0.23, "wavenumbers_cm-1": "462i 44 55 75 226 308 540 625 741 846 1094 3565", "structure_Å": "O1 0.00 0.00 1.13; H2 -0.32 1.20 1.70; H3 0.44 -0.58 1.78; I4 -0.60 2.96 2.01; Ta(s) 1.34 0.36 -0.78; Si(s) -1.07 -0.91 -0.13; Ta(s) -0.07 3.27 -1.14"}}, "notes_on_the_results": {"doubts": ["I* moves an atom of the slab by 1.39 Å, so it doesn't simply lie on the face as that was cut."]}, "run_times": ["a search for a fragment's poses with the learned potential PET-MAD (90 atoms): 179 s on 16 vCPUs (AMD EPYC).", "a search for a step's saddles with the learned potential PET-MAD (91 atoms): 2,394 s on 16 vCPUs (AMD EPYC).", "rev-vdW-DF2 search for a saddle and its ends in our DFT code, with the learned potential PET-MAD choosing the steps, 2 runs (91 atoms): 229 to 3,431 s each on 16 vCPUs (AMD EPYC, Intel Xeon).", "rev-vdW-DF2 relaxation of a slab in our DFT code (87 atoms): 36 s on 16 vCPUs (AMD EPYC).", "rev-vdW-DF2 single point on a slab in our DFT code, with a search for lower electronic states, 3 runs (87 to 91 atoms): 24 to 328 s each on 16 vCPUs (AMD EPYC).", "r²SCAN+rVV10 single point on a slab in our DFT code, with a search for lower electronic states, 2 runs (87 to 91 atoms): 135 to 203 s each on 16 vCPUs (AMD EPYC).", "optB88-vdW single point on a slab in our DFT code, with a search for lower electronic states, 2 runs (87 to 91 atoms): 43 to 114 s each on 16 vCPUs (AMD EPYC, Intel Xeon).", "RPBE single point on a slab in our DFT code, with a search for lower electronic states, 2 runs (87 to 91 atoms): 48 to 61 s each on 16 vCPUs (AMD EPYC).", "searches for saddles and their ends with a learned potential, and not DFT (91 atoms): 7 s on one shared H100.", "rev-vdW-DF2 force constants of an adsorbate by finite differences in our DFT code (91 atoms): 481 s on 16 vCPUs (AMD EPYC)."]}